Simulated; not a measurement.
{"formula": "GdCuIn", "space_group": "P-62m", "property": "magnetic moments under pressure", "method": {"name": "r²SCAN, from cells of slightly less and more volume with the shape and atoms relaxed, at 0 K", "program": "dft", "known_error": "In our tests of r²SCAN on three strongly magnetic metals, the net moment's fall with pressure was within 12% of the measured one in two of them, but three times too small in YFe₂, and in 29 crystals whose d ln m/d ln V was 1 or more, another meta-GGA found no magnetic order in half, and typically differed by a factor of two in the rest."}, "notes": ["The remaining notes are on the crystal's structure and ground state.", "r²SCAN can choose the wrong magnetic order in a metal."], "values": {"log_moment_slope_with_log_volume": 0.03, "hydrostatic_bulk_modulus_GPa": 80.0}, "structure": {"cell": {"a": 7.242, "c": 4.227}, "sites": [["Gd", "3f", 0.4136, 0, 0], ["Cu", "1a", 0, 0, 0], ["Cu", "2d", "1/3", "2/3", 0.5], ["In", "3g", 0.7511, 0, 0.5]], "relaxed_in": "r²SCAN", "starting_structure": "a calculated one from the Open Quantum Materials Database"}, "ground_state": {"method": "r²SCAN", "program": "dft", "energy_above_hull_meV_per_atom": 0, "magnetic_order": "ferromagnetic"}, "notes_on_the_results": {"notes": ["With 2% less and more volume (steps of 0.02 in ln V), and the shape and atoms relaxed, in the same magnetic order, the pressure changes by +1.67 and −1.53 GPa, which is a bulk modulus of 80.0 GPa. Each 1% of volume changes a by 0.33% and c by 0.35%.", "The integral of the spin density's size, which is 2.59 μB per atom, changes by −0.07% when squeezed and by +0.07% when stretched, so d ln m/d ln V is 0.03. The net moment changes by −0.004 and +0.004 μB per formula unit."]}, "run_times": {"this_property": ["r²SCAN relaxation in a fixed cell, 7 runs (9 atoms, 588 k-points, spin-polarised): from 28 s (1 step) to 87 s (2 steps) on 16 vCPUs (Intel Xeon), summing to 5.8 min."]}}